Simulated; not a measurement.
{"formula": "Ti4Cu3Au", "space_group": "P4mm", "property": "electric field gradients and quadrupole couplings", "method": {"name": "r²SCAN", "program": "dft", "known_error": "These runs use's own PAW data, which differ from the ground state's."}, "notes": ["The gradients are for atoms at rest. Vzz is the tensor's principal value of largest size. A coupling is the size of eQVzz/h, for the isotope's tabulated quadrupole moment Q (Stone, IAEA, INDC(NDS)-0833, 2021). A site's number counts its element's sites in the structure's order.", "Spin–orbit coupling is left out, which can move the gradients at and beside Au. In our tests it moved some heavy elements' by next to nothing, and Bi's in Bi₂Se₃ by over half."], "caution": "Some of these results are doubtful; see the notes after them.", "values": {"sites": {"Ti1": {"Vzz_1e21_V_per_m2": 3.03, "asymmetry": 0.0, "isotope": "49Ti", "quadrupole_coupling_size_MHz": 18.1, "highest_NQR_line_MHz": 3.87}, "Ti2": {"Vzz_1e21_V_per_m2": 2.21, "asymmetry": 0.0, "isotope": "49Ti", "quadrupole_coupling_size_MHz": 13.2, "highest_NQR_line_MHz": 2.83}, "Ti3": {"Vzz_1e21_V_per_m2": 2.35, "asymmetry": 0.94, "isotope": "49Ti", "quadrupole_coupling_size_MHz": 14.0, "highest_NQR_line_MHz": 2.72}, "Cu1": {"Vzz_1e21_V_per_m2": -1.57, "asymmetry": 0.0, "isotope": "63Cu", "quadrupole_coupling_size_MHz": 8.35, "highest_NQR_line_MHz": 4.18}, "Cu2": {"Vzz_1e21_V_per_m2": -2.26, "asymmetry": 0.9, "isotope": "63Cu", "quadrupole_coupling_size_MHz": 12.0, "highest_NQR_line_MHz": 6.77}, "Au": {"Vzz_1e21_V_per_m2": -13.2, "asymmetry": 0.0, "Vzz_axis": "along c (towards a neighbouring Ti)", "isotope": "197Au", "quadrupole_coupling_size_MHz": 174, "highest_NQR_line_MHz": 87.1}}}, "structure": {"cell": {"a": 4.467, "c": 5.949}, "sites": [["Ti", "1a", 0, 0, 0], ["Ti", "1b", 0.5, 0.5, 0.0029], ["Ti", "2c", 0.5, 0, 0.7188], ["Cu", "1a", 0, 0, 0.4665], ["Cu", "2c", 0.5, 0, 0.2336], ["Au", "1b", 0.5, 0.5, 0.4711]], "relaxed_in": "r²SCAN", "starting_structure": "a calculated one from the Open Quantum Materials Database"}, "ground_state": {"method": "r²SCAN", "program": "dft", "energy_above_hull_meV_per_atom": 26, "magnetic_order": "none"}, "notes_on_the_results": {"notes": ["By Löwdin's projections in the DFT code, Au's d orbitals hold 9.56 electrons, and dxy + dx²−y² − (dxz + dyz)/2 − dz² is +0.03, with z along the axis of Vzz. These counts move charge from anions to cations, so they compare only between sites with like neighbours, and to about 0.03 electron. A positive imbalance makes Vzz more positive, but uneven p orbitals, which aren't counted, often outweigh it.", "The gradient at Au is less sure than the known error says. Those of linear gold(I) were 11 to 38% too small, and those of square-planar gold(III) up to 1.9 mm/s off, most of all where the measured one is near zero.", "At Ti1, Ti2, Ti3, Cu1 and Cu2, a coarser mesh of k-points may change the gradient by up to a quarter, or by 0.04 × 10²¹ V/m² where it is small.", "Where the asymmetry is near 1, Vzz's sign and axis say little."]}, "run_times": {"this_property": ["r²SCAN single point with electric field gradients (8 atoms, 3,240 k-points): 2.4 min on 4 vCPUs (Intel Xeon).", "r²SCAN single point with electric field gradients on a coarser k-mesh as a check (8 atoms, 1,568 k-points): 82 s on 4 vCPUs (Intel Xeon).", "r²SCAN single point (8 atoms, 720 k-points): 42 s on 4 vCPUs (AMD EPYC).", "Together these used 18 vCPU-minutes."]}}